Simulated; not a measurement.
{"formula": "Zn3Al2SeS5", "space_group": "R3", "property": "Raman spectrum", "method": {"name": "harmonic modes at Γ, from force constants, Born charges and Raman tensors by perturbation theory in r²SCAN, with Placzek's formula for a powder's areas at 532 nm and 300 K, off resonance", "program": "The DFT code, with our own scripts for the modes, their symmetries and their areas", "known_error": "In our tests on 40 insulators, half of 110 measured Raman lines were met within 1.4%, and nine in ten within 7%; the line of largest area was the one that is measured strongest in 8 of 10 crystals (whose spectra we took from memory), and no efficiency was set against a measured one."}, "notes": ["Strongest means of largest area. Widths aren't calculated, and a narrow line may stand taller.", "Only a few kinds of bond are examined in naming a mode's motion, so it may also stretch others.", "Stability away from Γ wasn't calculated.", "The remaining notes are on the crystal's structure and ground state.", "The gap in r²SCAN is typically 20 to 30% too narrow, by our tests."], "caution": "Some of these results are doubtful; see the notes after them.", "structure": {"cell": {"a": 6.637, "c": 18.379}, "sites": [["Zn", "9b", 0.0062, 0.3238, 0], ["Al", "3a", 0, 0, 0.165], ["Al", "3a", 0, 0, 0.5028], ["Se", "3a", 0, 0, 0.9435], ["S", "3a", 0, 0, 0.2894], ["S", "3a", 0, 0, 0.6277], ["S", "9b", 0.0244, 0.336, 0.1271]], "relaxed_in": "r²SCAN", "starting_structure": "a calculated one, made by putting other elements into a structure from the Materials Project or the Crystallography Open Database and relaxing it with the learned potential PET-OMat"}, "values": {"lines_allowed_by_symmetry": 20, "strongest_line_cm-1": 165, "strongest_line_percent_of_area": 24, "strongest_line_efficiency_1e-9_per_cm_per_sr": 170, "total_efficiency_1e-9_per_cm_per_sr": 730, "lines": [{"frequency_cm-1": 79, "symmetry": "E", "area_percent_of_strongest": 44, "kinetic_energy_and_motion": "Zn 43%, S 28%, Se 16%"}, {"frequency_cm-1": 91, "symmetry": "A", "area_percent_of_strongest": 10, "kinetic_energy_and_motion": "Se 45%, Zn 31%, S 16%"}, {"frequency_cm-1": 95, "symmetry": "E", "area_percent_of_strongest": 36, "kinetic_energy_and_motion": "Zn 51%, S 37%"}, {"frequency_cm-1": 108, "symmetry": "E", "area_percent_of_strongest": 5, "kinetic_energy_and_motion": "Zn 81%"}, {"frequency_cm-1": 120, "symmetry": "A", "area_percent_of_strongest": 4, "kinetic_energy_and_motion": "Zn 60%, S 23%, Al 17%"}, {"frequency_cm-1": 165, "symmetry": "A", "area_percent_of_strongest": 100, "kinetic_energy_and_motion": "S 72%, Zn 20%"}, {"frequency_cm-1": 191, "symmetry": "E", "area_percent_of_strongest": 29, "kinetic_energy_and_motion": "S 68%, Al 30%"}, {"frequency_cm-1": 213, "symmetry": "A", "area_percent_of_strongest": 71, "kinetic_energy_and_motion": "S 37%, Zn 30%, Al 20%"}, {"frequency_cm-1": 226, "symmetry": "A", "area_percent_of_strongest": 57, "kinetic_energy_and_motion": "Zn 49%, S 36%; stretches Zn–S"}, {"frequency_cm-1": 236, "symmetry": "E", "area_percent_of_strongest": 15, "kinetic_energy_and_motion": "Se 49%, Zn 39%"}, {"frequency_cm-1": 239, "symmetry": "A", "area_percent_of_strongest": 8, "kinetic_energy_and_motion": "Zn 64%, Se 17%"}, {"frequency_cm-1": 262, "symmetry": "E", "area_percent_of_strongest": 4, "kinetic_energy_and_motion": "S 80%; stretches Zn–S"}, {"frequency_cm-1": 282, "symmetry": "E", "area_percent_of_strongest": 15, "kinetic_energy_and_motion": "S 71%, Zn 19%; stretches Zn–S"}, {"frequency_cm-1": 310, "symmetry": "E", "area_percent_of_strongest": 2, "kinetic_energy_and_motion": "S 85%; stretches Zn–S"}, {"frequency_cm-1": 341, "symmetry": "A", "area_percent_of_strongest": 16, "kinetic_energy_and_motion": "S 94%; stretches Zn–S"}, {"frequency_cm-1": 366, "symmetry": "A", "area_percent_of_strongest": "<1", "kinetic_energy_and_motion": "S 90%; stretches Al–S"}, {"frequency_cm-1": 415, "symmetry": "A", "area_percent_of_strongest": "<1", "kinetic_energy_and_motion": "Al 53%, S 47%; stretches Al–S"}, {"frequency_cm-1": 423, "symmetry": "A", "area_percent_of_strongest": "<1", "kinetic_energy_and_motion": "Al 61%, S 38%; stretches Al–S"}, {"frequency_cm-1": 424, "symmetry": "E", "area_percent_of_strongest": 1, "kinetic_energy_and_motion": "Al 71%, S 29%; stretches Al–S"}, {"frequency_cm-1": 438, "symmetry": "E", "area_percent_of_strongest": 1, "kinetic_energy_and_motion": "Al 50%, S 50%; stretches Al–S"}], "optical_modes_by_where_symmetry_allows_them": {"Raman and infrared": "10A + 10E"}, "mean_electronic_permittivity": 5.07}, "ground_state": {"method": "r²SCAN", "program": "dft", "energy_above_hull_meV_per_atom": 28, "magnetic_order": "none"}, "notes_on_the_results": {"notes": ["The line at 213 cm⁻¹ is 71% as strong as the strongest, so the calculation's error could make them change places.", "In the vibration at 165 cm⁻¹, with the largest move of an atom taken as 0.1 Å, the first-order changes of length include 0.00 to +0.03 Å for Al–S (2.26 to 2.30 Å long, and changing most at 2.26) and 0.00 to +0.05 Å for Zn–S (2.34 to 2.40 Å long, and changing most at 2.40).", "For the three strongest lines, the sites with at least 15% of the kinetic energy are: S3 (69%) and Zn (20%) in the A line at 165 cm⁻¹; Zn (30%) and S2 (19%) in the A line at 213 cm⁻¹; Zn (49%), S1 (18%) and S3 (17%) in the A line at 226 cm⁻¹. An element's sites are numbered in the structure's order.", "With a least direct gap of only 2.94 eV in r²SCAN, the Raman strengths are rough, and in our test a gap of 1.2 eV gave ZnO the wrong strongest line. They grow fast as a gap narrows, so any error in the gap shows in them, and a laser of 2.33 eV that is near the real gap, or above it, gives other strengths, by resonance.", "Polar modes are given at their transverse frequencies, with only the Raman area that is scattered within about 15 cm⁻¹ of those. Their longitudinal and oblique waves scatter at other frequencies, up to 477 cm⁻¹, and are left out of the lines, the total and the shares."]}, "run_times": {"this_property": ["r²SCAN DFPT Γ-point phonons, permittivity and Born charges with their ground state (11 atoms, 4×4×4 k-mesh, further k-points of its own for the field's response): 40 s on 16 vCPUs (AMD EPYC).", "r²SCAN DFPT Raman tensors and χ⁽²⁾ with their ground state (11 atoms, 4×4×4 k-mesh, 5×5×5 k-mesh for the density and further k-points of its own for the field's response): 9.6 min on 16 vCPUs (Intel Xeon).", "Together these used 2.7 vCPU-hours."]}}